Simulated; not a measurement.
{"formula": "Pb", "space_group": "Fm-3m", "property": "relaxed structure and ground state", "method": {"name": "r²SCAN+D4", "program": "dft", "in_general": "The crystal is relaxed with density functional theory in a plane-wave PAW code, using r²SCAN+D4, with spin. That is r²SCAN, a meta-GGA functional, with the D4 correction for dispersion forces. DFT starts from a learned potential's guess (PET-MAD or PET-OMat) where that lies near the starting structure, and from the starting structure too where the guess goes far. A few collinear magnetic orders are tried wherever a moment survives, and the relaxation keeps the starting symmetry unless such an order lowers it. All this is at 0 K, for perfectly ordered crystals, without zero-point energy, spin–orbit coupling or a Hubbard U. D4 adds an attraction between pairs of atoms, whose strength goes by their elements, their numbers of neighbours and their estimated charges, and a term for triples. For many elements the pairs' strength can change abruptly with the number of neighbours, which put steps of up to 40 meV per atom in the energies of their measured crystals as we scaled the cells. Such steps turned up with Be, Na, Mg, K, Ca, Cr, Mn, Fe, Co, Ni, Rb, Sr, Tc, Ru, Pd, In, Sn, Cs, Ba, Eu, Re, Os, Tl and Pb, though seldom with some of them. Smaller ones, of up to about 7 meV per atom, also turned up with some of the other elements, most often Mo and W."}, "notes": ["The dispersion term of r²SCAN+D4 can change abruptly with an atom's number of neighbours. As we scaled measured crystals' cells, this put steps of up to 13 meV per atom in the energies of some with Pb. We didn't check this crystal or its elements' references for such a step. One could make its cell and energy wrong."], "structure": {"cell": {"a": 4.973}, "sites": [["Pb", "4a", 0, 0, 0]], "relaxed_in": "r²SCAN+D4", "starting_structure": "a measured one from the Crystallography Open Database", "before_relaxation": {"space_group": "Fm-3m", "cell": {"a": 4.95}, "sites": [["Pb", "4a", 0, 0, 0]]}}, "values": {"volume_Å3_per_atom": 30.74, "density_g_per_cm3": 11.19, "formation_energy_eV_per_atom": 0.0, "band_gap_eV": 0.0, "magnetic_order": "none"}, "measured": ["Measured at an unlisted temperature: a = 4.950 Å (Bouad et al., Journal of Solid State Chemistry 173, 189, 2003; COD 1531228). The relaxed volume is 1.4% larger."], "notes_on_the_results": {"notes": ["Relaxed Pb: space group Fm-3m, 1 atom in the primitive cell, 30.74 Å³ per atom, 11.19 g/cm³", "Neighbours: Pb has 12 Pb at 3.52 Å [cuboctahedron].", "Formation energy: 0.000 eV per atom, from fcc Pb (space group Fm-3m).", "Magnetism: no moments survive from a start with parallel spins.", "Band gap (r²SCAN+D4): none, so it is a metal. The density of states at the Fermi level, averaged over about 0.1 eV, is 0.48 per eV per atom."]}, "run_times": {"this_calculation": ["r²SCAN+D4 single point (1 atom, 7×7×7 k-mesh, spin-polarised): 3 s on 4 vCPUs (AMD EPYC).", "r²SCAN+D4 relaxation, 2 runs (1 atom): 4 s (14×14×14 k-mesh, 4 steps) and 6 s (19×19×19 k-mesh, 3 steps) on 4 vCPUs (AMD EPYC).", "r²SCAN+D4 single point with band energies (1 atom, 11×11×11 k-mesh, bands at 232 k-points): 2 s on 4 vCPUs (AMD EPYC).", "Together these used 60 vCPU-seconds."]}}